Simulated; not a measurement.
{"formula": "Nb4GaC3", "space_group": "P6_3/mmc", "property": "phonon spectrum", "method": {"name": "harmonic phonons by finite displacements in r²SCAN", "program": "The DFT code for the forces and phonopy 4.13 for the interpolation, with our own scripts for the force constants and sums", "known_error": "In our tests on crystals that r²SCAN makes metals without moments, the entropy at 298 K was typically 2% from the measured one and at worst 13% too low (13 crystals), the highest optical frequency at Γ, without any longitudinal shift, typically 4% and at worst 14% (14), and the zone's boundary wasn't tested."}, "notes": ["The force constants are from frozen waves at 8 distinct wavevectors, on a superlattice that is at least 12 Å across. The softest waves were calculated again with more k-points.", "The electrons are smeared by 0.15 eV, which weakens any anomaly that comes from the Fermi surface.", "The sums over the modes are given whether or not the crystal survives to each temperature, and leave out anharmonicity, thermal expansion and the electrons' part.", "The k-points can move a metal's low modes far: in our tests a denser mesh raised one by half in one metal, and made a large imaginary one real in another.", "An instability that the Fermi surface causes between the calculated wavevectors could be missed, as could a weak one to a uniform strain.", "The Debye temperature is that of a Debye spectrum with the same mean frequency, and can lie far from the usual one, which rests on the sound waves.", "The dispersion's lines are in the reciprocal axes of the conventional cell, and run from Γ up to the wave that doubles the primitive cell. A point with * is interpolated, which is least sure for the lowest branches, and can make a real mode imaginary."], "structure": {"cell": {"a": 3.153, "c": 23.933}, "sites": [["Nb", "4e", 0, 0, 0.1586], ["Nb", "4f", "1/3", "2/3", 0.0559], ["Ga", "2c", "1/3", "2/3", 0.25], ["C", "2a", 0, 0, 0], ["C", "4f", "1/3", "2/3", 0.6096]], "relaxed_in": "r²SCAN", "starting_structure": "a calculated one, made by putting other elements into a structure from the Materials Project or the Crystallography Open Database and relaxing it with the learned potential PET-OMat"}, "values": {"has_imaginary_modes": false, "highest_frequency_cm-1": 658, "optical_frequencies_at_gamma_cm-1": [53, 53, 73, 73, 79, 102, 102, 108, 108, 117, 118, 118, 165, 165, 168, 168, 173, 173, 175, 177, 177, 198, 237, 261, 279, 296, 302, 515, 515, 515, 515, 583, 584, 608, 608, 610, 610, 617, 617, 618, 618, 626, 626, 655, 657], "frequencies_at_zone_boundary_cm-1": {"A": [32, 32, 32, 32, 47, 47, 89, 89, 89, 89, 115, 115, 115, 115, 146, 146, 166, 166, 166, 166, 175, 175, 175, 175, 220, 220, 271, 271, 299, 299, 515, 515, 515, 515, 583, 583, 609, 609, 609, 609, 618, 618, 618, 618, 626, 626, 655, 655], "M": [90, 91, 110, 110, 165, 166, 168, 170, 178, 179, 185, 187, 197, 198, 198, 199, 204, 205, 223, 231, 232, 239, 251, 252, 252, 252, 259, 263, 270, 271, 534, 535, 578, 579, 586, 588, 596, 596, 607, 607, 615, 615, 616, 617, 629, 630, 658, 658], "L": [90, 90, 110, 110, 167, 167, 168, 168, 179, 179, 186, 186, 197, 197, 199, 199, 204, 204, 225, 225, 237, 237, 250, 250, 253, 253, 261, 261, 270, 270, 535, 535, 578, 578, 587, 587, 596, 596, 607, 607, 615, 615, 616, 616, 630, 630, 658, 658]}, "dispersion_cm-1": {"(ζ, 0, 0)": {"ζ = 0": [0, 0, 0, 53, 53, 73, 73, 79, 102, 102, 108, 108, 117, 118, 118, 165, 165, 168, 168, 173, 173, 175, 177, 177, 198, 237, 261, 279, 296, 302, 515, 515, 515, 515, 583, 584, 608, 608, 610, 610, 617, 617, 618, 618, 626, 626, 655, 657], "ζ = 1/4": [90, 91, 96, 104, 131, 140, 141, 145, 147, 149, 153, 166, 176, 176, 177, 183, 189, 189, 202, 203, 214, 217, 220, 230, 234, 247, 252, 263, 266, 269, 526, 526, 564, 565, 577, 578, 605, 606, 614, 615, 615, 616, 617, 619, 637, 637, 655, 655], "ζ = 1/2": [90, 91, 110, 110, 165, 166, 168, 170, 178, 179, 185, 187, 197, 198, 198, 199, 204, 205, 223, 231, 232, 239, 251, 252, 252, 252, 259, 263, 270, 271, 534, 535, 578, 579, 586, 588, 596, 596, 607, 607, 615, 615, 616, 617, 629, 630, 658, 658]}, "(ζ, ζ, 0)": {"ζ = 0": [0, 0, 0, 53, 53, 73, 73, 79, 102, 102, 108, 108, 117, 118, 118, 165, 165, 168, 168, 173, 173, 175, 177, 177, 198, 237, 261, 279, 296, 302, 515, 515, 515, 515, 583, 584, 608, 608, 610, 610, 617, 617, 618, 618, 626, 626, 655, 657], "ζ = 1/3*": [104, 105, 114, 114, 178, 178, 179, 179, 194, 194, 206, 210, 217, 218, 221, 221, 228, 228, 234, 234, 246, 246, 248, 249, 252, 252, 252, 254, 254, 254, 570, 570, 572, 572, 572, 572, 584, 584, 588, 588, 630, 632, 635, 635, 637, 637, 641, 643], "ζ = 1/2": [90, 91, 110, 110, 165, 166, 168, 170, 178, 179, 185, 187, 197, 198, 198, 199, 204, 205, 223, 231, 232, 239, 251, 252, 252, 252, 259, 263, 270, 271, 534, 535, 578, 579, 586, 588, 596, 596, 607, 607, 615, 615, 616, 617, 629, 630, 658, 658]}, "(0, 0, ζ)": {"ζ = 0": [0, 0, 0, 53, 53, 73, 73, 79, 102, 102, 108, 108, 117, 118, 118, 165, 165, 168, 168, 173, 173, 175, 177, 177, 198, 237, 261, 279, 296, 302, 515, 515, 515, 515, 583, 584, 608, 608, 610, 610, 617, 617, 618, 618, 626, 626, 655, 657], "ζ = 1/4*": [16, 16, 23, 46, 46, 68, 79, 79, 97, 97, 111, 111, 117, 117, 128, 164, 165, 165, 167, 167, 174, 174, 176, 176, 207, 231, 265, 276, 297, 301, 515, 515, 515, 515, 583, 584, 608, 608, 610, 610, 617, 617, 618, 618, 626, 626, 655, 656], "ζ = 1/2": [32, 32, 32, 32, 47, 47, 89, 89, 89, 89, 115, 115, 115, 115, 146, 146, 166, 166, 166, 166, 175, 175, 175, 175, 220, 220, 271, 271, 299, 299, 515, 515, 515, 515, 583, 583, 609, 609, 609, 609, 618, 618, 618, 618, 626, 626, 655, 655]}}, "density_of_states": {"bin_width_cm-1": 40, "percent_of_modes": [0, 1, 9, 5, 19, 14, 14, 0, 0, 0, 0, 0, 0, 4, 12, 16, 5]}, "mean_frequency_cm-1": 345, "mean_frequency_by_element_cm-1": {"Nb": 213, "Ga": 141, "C": 590}, "debye_temperature_of_the_mean_frequency_K": 662, "widest_gap_cm-1": 213, "branch_groups": [{"branches": 30, "range_cm-1": [0, 302], "kinetic_energy_percent": {"Nb": 78, "Ga": 20}}, {"branches": 18, "range_cm-1": [515, 658], "kinetic_energy_percent": {"C": 97}}], "zero_point_energy_meV_per_atom": 64.2, "vibrational_free_energy_meV_per_atom": {"50 K": 64, "100 K": 63, "200 K": 53, "298 K": 36, "600 K": -53, "1000 K": -227}, "vibrational_entropy_J_per_K_mol_atoms": {"50 K": 1.0, "100 K": 4.9, "200 K": 13.3, "298 K": 20.3, "600 K": 35.4, "1000 K": 47.5}, "isochoric_heat_capacity_J_per_K_mol_atoms": {"50 K": 2.8, "100 K": 8.8, "200 K": 15.6, "298 K": 19.3, "600 K": 23.2, "1000 K": 24.3}, "isochoric_specific_heat_at_298_K_J_per_g_K": 0.323, "mean_on_site_force_constant_N_per_m": {"Nb": 276, "Ga": 95, "C": 251}, "rms_displacement_along_one_axis_at_298_K_Å": {"Nb": 0.05, "Ga": 0.087, "C": 0.059}, "rms_displacement_along_one_axis_at_0_K_Å": {"Nb": 0.031, "Ga": 0.044, "C": 0.05}, "rms_displacement_by_axis_at_298_K_Å": {"Nb": {"c": 0.051, "perpendicular to c": 0.05}, "Ga": {"c": 0.057, "perpendicular to c": 0.099}, "C": {"c": 0.061, "perpendicular to c": 0.058}}}, "ground_state": {"method": "r²SCAN", "program": "dft", "energy_above_hull_meV_per_atom": 0, "magnetic_order": "none"}, "notes_on_the_results": {"notes": ["The zone's boundary is listed only where a wave doubles the cell. The softest mode there has 79% of its kinetic energy on Nb and 13% on Ga, and moves the atoms mostly perpendicular to c."]}, "run_times": {"this_property": ["r²SCAN single point, 66 runs: from 16 s (16 atoms, 1,024 k-points) to 9.8 min (32 atoms, 1,152 k-points) on 16 vCPUs, summing to 3.8 h.", "phonopy, phonon spectrum and thermal properties from given force constants (16 atoms): 3 s on 4 vCPUs (Intel Xeon).", "phonopy, phonon density of states from given force constants (16 atoms): 2 s on 4 vCPUs (Intel Xeon).", "phonopy, phonon dispersion from given force constants (16 atoms): 1 s on 4 vCPUs (Intel Xeon).", "Together these used 60 vCPU-hours."]}}